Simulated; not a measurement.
{"formula": "Na2BeSiS4", "space_group": "I-4", "property": "spin–orbit splittings at the band edges", "method": {"name": "r²SCAN with spin–orbit coupling", "program": "dft", "known_error": "In our tests on 11 semiconductors with no atom heavier than tellurium, r²SCAN's split-off energies were typically 5% under the measured ones (in Carrier and Wei, arXiv:cond-mat/0403409), while its gaps are usually too narrow, and its spin splittings have had only one test against measurement (Sakano et al., arXiv:1205.3005)."}, "notes": ["The bands, and so the gap, were made self-consistent with spin–orbit coupling, with no atom moved.", "The remaining notes are on the crystal's structure and ground state.", "The gap in r²SCAN is typically 20 to 30% too narrow, by our tests."], "values": {"r²SCAN_gap_without_the_coupling_eV": 4.28, "r²SCAN_gap_with_the_coupling_eV": 4.28, "valence_top_at": "Γ", "conduction_bottom_at": "Γ", "valence_spin_splitting_meV": 0, "valence_spin_splitting_coefficient_α_eV_Å": "under 0.05", "conduction_spin_splitting_meV": 0, "conduction_spin_splitting_coefficient_α_eV_Å": "under 0.05"}, "structure": {"cell": {"a": 6.157, "c": 8.455}, "sites": [["Na", "2a", 0, 0, 0], ["Na", "2c", 0, 0.5, 0.25], ["Be", "2b", 0, 0, 0.5], ["Si", "2d", 0, 0.5, 0.75], ["S", "8g", 0.1654, 0.254, 0.6192]], "relaxed_in": "r²SCAN", "starting_structure": "a calculated one from the Alexandria database"}, "ground_state": {"method": "r²SCAN", "program": "dft", "energy_above_hull_meV_per_atom": 28, "magnetic_order": "none"}, "notes_on_the_results": {"notes": ["Without the coupling, neither edge is a threefold level that lies clear of the other bands, so no split-off energy is given.", "Spins at the valence edge: the band's two branches lie within 1 meV of each other. Near Γ they have no splitting that is linear in k, or one with a coefficient under 0.05 eV Å. The fit gives about 0.044, which is too small to be resolved here.", "Spins at the conduction edge: the band's two branches lie within 1 meV of each other. Near Γ they have no splitting that is linear in k, or one with a coefficient under 0.05 eV Å. The fit gives about 0.005, which is too small to be resolved here."]}, "run_times": {"this_property": ["r²SCAN+SOC single point with band energies (8 atoms, 4×4×4 k-mesh, with a search for the band edges over many further k-points): 13 s on 16 vCPUs (Intel Xeon)."]}}